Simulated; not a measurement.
{"formula": "Rh2Pt9Au", "space_group": "P4/mmm", "property": "relaxed structure and formation energy", "method": {"name": "r²SCAN", "program": "dft", "known_error": "On alloys and other crystals with few anions or none in our tests, it missed measured formation enthalpies by 0.05 eV per atom and volumes by 1.5% on average. Its competing phases and elements may have used any of our builds. Put on one zero, their energies agreed within 0.13 meV per atom in nine of ten, but about one magnetic run in fifty ended in another state."}, "notes": ["A learned potential took the relaxation's first steps, and DFT finished it. No distortion of lower symmetry was looked for, except any that an order of spins or orbitals brings, so the crystal may be unstable against one.", "The values with spin–orbit coupling rest on a further run, with no atom moved and the spins started along c. All the others leave it out.", "The hull is built from a list of measured and predicted phases of these elements, in the same method. Most of those were relaxed by a learned potential and then loosely by DFT, which in a few left the potential's cell as it was.", "In our tests the cohesive energies of 22 transition metals missed by 0.4 eV per atom on average, and a compound carries its elements' errors in proportion.", "The states at the Fermi level are averaged over about 0.1 eV.", "A label such as Pt1 counts that element's sites, in the structure's order.", "The formation energy is relative to fcc Rh, fcc Pt and fcc Au.", "Our list of phases has no other structure of this formula, so none was compared.", "The magnetic orders were compared without spin–orbit coupling, which is strong on Rh, and can change which is lowest.", "r²SCAN can give a metal moments that are too large, or that the real one lacks, and can choose the wrong order."], "values": {"formation_energy_eV_per_atom": 0.011, "energy_above_hull_meV_per_atom": 28, "cohesive_energy_eV_per_atom": 5.44, "band_gap_eV": 0.0, "states_at_fermi_level_per_eV_per_atom": 1.15, "unenhanced_sommerfeld_coefficient_mJ_per_K2_per_mol_of_atoms": 2.7, "density_g_per_cm3": 19.53, "volume_Å3_per_atom": 15.29, "magnetic_order": "ferromagnetic", "kind_of_order_is_decided_in_this_method": true, "net_moment_μB_per_formula_unit": 6.59, "formation_energy_with_spin_orbit_eV_per_atom": 0.005, "band_gap_with_spin_orbit_eV": 0.0, "states_at_fermi_level_with_spin_orbit_per_eV_per_atom": 1.26, "dimensions_of_bonding": 3, "is_polar": false, "nearest_neighbours_Å": {"Rh–Pt": 2.75, "Pt–Pt": 2.76, "Pt–Au": 2.78}, "neighbours": {"Rh": "12 Pt (4 at 2.75 and 8 at 2.78 Å) [cuboctahedron]", "Pt1": "4 Au at 2.78 Å and 8 Pt at 2.84 Å [cuboctahedron]", "Pt2": "8 Pt (4 at 2.76 and 4 at 2.78 Å) and 4 Rh at 2.78 Å [cuboctahedron]", "Pt3": "8 Pt (4 at 2.76 and 4 at 2.77 Å) and 4 Rh at 2.78 Å [cuboctahedron]", "Pt4": "2 Rh at 2.75 Å, 8 Pt (2 at 2.77, 4 at 2.78 and 2 at 2.84 Å) and 2 Au at 2.84 Å [cuboctahedron]", "Au": "12 Pt (4 at 2.78 and 8 at 2.84 Å) [cuboctahedron]"}, "shortest_distances_of_other_pairs_Å": {"Rh–Rh": 3.93, "Au–Au": 3.93, "Rh–Au": 3.96}, "lowest_mixture_of_other_formulas": [{"formula": "RhPt4", "space_group": "I4/m", "share_of_atoms": 0.833, "formation_energy_eV_per_atom": -0.02, "structure_is_from": "Alexandria"}, {"formula": "Au", "share_of_atoms": 0.083}, {"formula": "Pt", "share_of_atoms": 0.083}], "energy_above_that_mixture_meV_per_atom": 28}, "structure": {"cell": {"a": 3.934, "c": 11.857}, "sites": [["Rh", "2g", 0, 0, 0.3341], ["Pt", "1c", 0.5, 0.5, 0], ["Pt", "2e", 0, 0.5, 0.5], ["Pt", "2h", 0.5, 0.5, 0.3364], ["Pt", "4i", 0, 0.5, 0.1725], ["Au", "1a", 0, 0, 0]], "relaxed_in": "r²SCAN", "before_relaxation": {"source": "a calculated one from the Alexandria database", "space_group": "P4/mmm", "cell": {"a": 3.963, "c": 11.927}, "sites": [["Rh", "2g", 0, 0, 0.3384], ["Pt", "1c", 0.5, 0.5, 0], ["Pt", "2e", 0, 0.5, 0.5], ["Pt", "2h", 0.5, 0.5, 0.3355], ["Pt", "4i", 0, 0.5, 0.1728], ["Au", "1a", 0, 0, 0]]}}, "notes_on_the_results": {"notes": ["Spin–orbit coupling takes its largest spin moment from 1.17 to 0.77 μB."]}, "run_times": {"relaxation_and_ground_state": ["The learned potential PET-MAD, first guess at the structure, which DFT may not use (12 atoms): 16 s on 4 vCPUs (AMD EPYC).", "r²SCAN single point, 18 runs (12 atoms): from 10 s (50 k-points, spin-polarised) to 68 s (243 k-points, spin-polarised, light settings) on 4 vCPUs, summing to 8.7 min.", "r²SCAN single point, 22 runs (spin-polarised): from 8 s (12 atoms, 243 k-points, light settings) to 2.6 min (24 atoms, 100 k-points, light settings) on 16 vCPUs, summing to 13 min.", "r²SCAN relaxation, 3 runs (12 atoms, 196 k-points): from 8 s (5 steps) to 18 s (spin-polarised, 4 steps) on 16 vCPUs (AMD EPYC), summing to 37 s.", "r²SCAN single point, 4 runs (24 atoms, 100 k-points, spin-polarised, light settings): 50 s to 2.6 min each on 16 vCPUs, summing to 5.8 min.", "r²SCAN single point with band energies (12 atoms, 486 k-points, bands at 126 k-points, spin-polarised): 22 s on 16 vCPUs (AMD EPYC).", "r²SCAN single point with density of states (12 atoms, 128 k-points, 1,024-point k-mesh for the density of states, spin-polarised): 25 s on 16 vCPUs (Intel Xeon).", "r²SCAN+SOC single point with density of states (12 atoms, 128 k-points, 1,024-point k-mesh for the density of states): 44 s on 16 vCPUs (AMD EPYC).", "Together these used 6.2 vCPU-hours."]}}